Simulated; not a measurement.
{"formula": "LaRh2Al3", "space_group": "P6/mmm", "property": "magnetic ground state among collinear orders", "method": {"name": "r²SCAN", "program": "dft", "known_error": "On metals with no moment on V to Ni or in an f shell in our tests, it told rightly whether a magnet has a net moment or is an antiferromagnet in 4 of 7, gave moments to 7 of 18 that have no magnetic order, and made weak magnets' moments several times too large. Its competing phases and elements may have used any of our builds. Put on one zero, their energies agreed within 0.13 meV per atom in nine of ten, but about one magnetic run in fifty ended in another state."}, "notes": ["The moments are spins alone, and a site's is that within a sphere whose radius is about 0.4 of its atom's shortest bond.", "The polarisation is averaged over about 0.1 eV."], "caution": "Some of these results are doubtful; see the notes after them.", "structure": {"cell": {"a": 5.541, "c": 4.073}, "sites": [["La", "1a", 0, 0, 0], ["Rh", "2c", "1/3", "2/3", 0], ["Al", "3g", 0.5, 0, 0.5]], "relaxed_in": "r²SCAN", "starting_structure": "a calculated one from the Alexandria database"}, "values": {"magnetic_order": "ferromagnetic", "kind_of_order_is_decided_in_this_method": false, "net_moment_μB_per_formula_unit": 0.52, "magnetisation_T": 0.056, "site_moments_μB": {"La": 0.07, "Rh": 0.11}, "spin_polarisation_at_fermi_level_percent": 31, "list_of_orders": [{"order": "parallel spins", "energy_meV_per_magnetic_atom": 0}, {"order": "no moments", "energy_meV_per_magnetic_atom": 2.6}]}, "ground_state": {"method": "r²SCAN", "program": "dft", "energy_above_hull_meV_per_atom": 82}, "notes_on_the_results": {"notes": ["By their coarse meshes of k-points, the list's energies can be several meV off.", "Another structure of this formula, one from Alexandria in space group Cmcm, lies 53 meV per atom below the crystal.", "The magnetic order is undecided, since a rougher run with opposed spins, which are slight within the atomic spheres, ended near or below parallel spins and wasn't followed up. The values are for the lowest of the other states. DFT often gives a metal weak moments that the real one lacks, so this one's may not be real.", "No state is clearly lower than this one, of those found from seven collinear starts. The list's distances and energies, per La or Rh atom, are from rougher runs with fewer k-points, on the structure relaxed from parallel spins. With the two compared states relaxed and with the full k-points, the best other state lies 5.1 meV per La or Rh atom higher. One rougher run, whose opposed spins are slight within the atomic spheres, ended 3.2 meV per La or Rh atom above parallel spins, and isn't counted among the other states. So parallel spins may lead by less or not at all."]}}